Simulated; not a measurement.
{"film": "amorphous Nb₂O₅", "guest": "Bi", "method": "Plane-wave PAW DFT in our DFT code, at Γ, in fixed periodic cells with one added atom of the guest. Many starts were proposed by a learned potential, and r²SCAN found every structure here, with a cutoff of 330 eV, coarse grids and a held total spin. Energies are single points at those structures, with a free spin and the program's search for lower electronic states, in r²SCAN, r²SCAN+rVV10 and PBEsol at 570 eV, and in HSE06 and DD-PBE0 at 510 eV. (The cutoffs are smooth, and the program's warnings quote their upper ends, 10% higher.) Another method may prefer another site, spin or path than r²SCAN's. DD-PBE0 is PBE0 with 1/ε∞ of exact exchange, here 0.21. A full shell with a wide gap was tested for a magnetic state only in r²SCAN. There is no spin–orbit coupling, and no thermal or zero-point term. A cell's highest filled and lowest empty Kohn–Sham levels are given where they lie at the guest, shifted for its images, which can put them outside the gap.", "cells": "The film is modelled by 6 periodic cells, with no surface, which were chosen from 8 for a low energy and a wide gap. First the learned potential PET-MAD-S 1.6 quenched them from the melt at a median rate of about 60 K/ps, with springs to keep hot anions from pairing. r²SCAN, in an earlier build of our DFT code, then aged each by keeping whichever of over 100 local disturbances lowered it, and r²SCAN+rVV10 relaxed it to zero stress. This record uses 2 of them.", "check_against_measurements": "We found no measured energy of solution or charge level to check these against. Ten ions' bonds in silica, two silicate glasses and As₂Se₃ were a mean of 3.7% from those in X-ray absorption, and mostly too long, which missed our mark of 3%. The measured ions have compensating charges nearby, which these lack, and six are in a glass of another composition.", "known_errors": "Cells scatter by a median 0.14 eV, and in 10 trials another seed's first search moved the stablest energy by a mean of 0.15 eV (each about 6% of a typical one), and at worst by 0.65 eV. In cells four times as large, 9 energies at charge +1 moved by a mean of 0.02 eV (about 1%), 16 at +2 by 0.10 eV (2%), and 10 at higher charges by 0.25 eV (5%), and at worst by 0.53 eV. About a tenth of charged sites have a potential that is centred away from the guest, and can be further off. VASP's r²SCAN, at the same structures, differed from 21 energies of solution by a mean of 0.04 eV (1.5%). A search twice as hard found a site over 0.1 eV lower for 16 of 81 charges, and ended that much higher for 3. Real films have rarer and deeper sites, and other defects, than a few small cells do, and their density may differ.", "film_alone": {"atoms_in_a_cell": {"Nb": 30, "O": 75}, "density_g_per_cm3": 4.68, "r²SCAN_permittivity_at_Γ_as_a_median_of_three_cells": {"static": 28.26, "optical": 4.8}, "gap_at_Γ_eV": {"r²SCAN": 3.12, "r²SCAN+rVV10": 3.12, "PBEsol": 2.72, "HSE06": 4.12, "DD-PBE0": 4.53}}, "definitions": "An energy of solution is that of moving one atom from its own crystal (rhombohedral Bi, relaxed in each semilocal method on a dense mesh), or from the vacuum, to the lowest site found in a cell. Any electrons go to or from the middle of that method's gap. A real contact sets another Fermi level, and each eV higher adds the charge × 1 eV, so a negative energy needn't mean that the metal dissolves. A charge is the whole cell's, and needn't be the guest's oxidation state. Its images are corrected by Kumagai and Oba's scheme. Charges from −1 to +5 were tried. A learned potential relaxed over 100 starts in a cell, in its voids and its bonds, and at each charge r²SCAN relaxed the lowest few and some others. In cell 1 r²SCAN also started from low sites found there for Ir, Au and La. In cell 2 r²SCAN also started from low sites found there for Mo, Fe and Au. The guest replaces no atom, so a slow reaction with the film could end lower. A charge has values only if r²SCAN leaves no loose electron, hole or spin in the film in at least half of the cells, though the film's own bonds may take up or give a pair of electrons. A level under 0 or over the gap lies in a band. Two of the film's atoms count as bonded up to 0.33 Å over their covalent radii's sum, unless both are Si, Ge, B or P and they share two or more N, O or C neighbours. A bond is listed as broken or made only if their distance also changes by over 0.5 Å, and a metal's contacts with metals, Si or Ge aren't listed.", "references'_moments_μB": {"the_free_atom": 3.0}, "methods_agree_on": {"the_sign_from_its_crystal": true, "the_sign_from_the_free_atom": true}, "doubts": ["Some of these results are doubtful; see the notes after them."], "notes_on_the_results": {"doubts": ["At charge +1 in cell 2, in r²SCAN, r²SCAN+rVV10, PBEsol, HSE06 and DD-PBE0, an electron lies in the film, away from the guest.", "At charge +1 in cell 2, the program questions the state or energy in HSE06 and DD-PBE0 (changed_orbitals).", "At charge +2 in cell 2, in r²SCAN, r²SCAN+rVV10, PBEsol, HSE06 and DD-PBE0, an electron lies in the film, away from the guest.", "At charge +2 in cell 2, the program questions the state or energy in HSE06 and DD-PBE0 (changed_orbitals)."]}, "run_times": ["the guest's starting places, by geometry alone, 2 runs: 5 s each on 4 vCPUs (AMD EPYC 9755).", "relaxations with a learned potential, and not DFT, 28 runs (106 atoms): 4 to 22 s each on one shared H100.", "relaxations at each charge, in r²SCAN at the searches' cutoff, in our DFT code, 2 runs (106 atoms): 117 to 182 s each on one H100.", "relaxations at each charge, in r²SCAN at the searches' cutoff, in our DFT code, 7 runs (106 atoms): 355 to 1,660 s each on 4 vCPUs (AMD EPYC 9755).", "single points in r²SCAN, then r²SCAN+rVV10, then PBEsol, with the search for lower states, in our DFT code, 8 runs (105 to 106 atoms): 90 to 786 s each on 8 vCPUs (AMD EPYC, AMD EPYC 9755, Intel Xeon).", "single points in HSE06, then DD-PBE0, with the search for lower states, in our DFT code, 2 runs (105 atoms): 14 to 19 s each on one H200.", "relaxations of the film with the guest taken out, in r²SCAN at the searches' cutoff, in our DFT code, 2 runs (105 atoms): 207 to 560 s each on 4 vCPUs (AMD EPYC 9755).", "single points in HSE06, then DD-PBE0, with the search for lower states, in our DFT code, 6 runs (106 atoms): 16 to 42 s each on one H100.", "single points in r²SCAN, with the search for lower states, in our DFT code (105 atoms): 463 s on 8 vCPUs (AMD EPYC 9755).", "the free atom in r²SCAN, in our DFT code (1 atoms): 50 s on 8 vCPUs (AMD EPYC).", "the free atom in r²SCAN+rVV10, in our DFT code (1 atoms): 84 s on 8 vCPUs (AMD EPYC).", "the free atom in PBEsol, in our DFT code (1 atoms): 26 s on 8 vCPUs (AMD EPYC).", "the free atom in HSE06, in our DFT code (1 atoms): 40 s on 8 vCPUs (AMD EPYC).", "the free atom in DD-PBE0, in our DFT code (1 atoms): 45 s on 8 vCPUs (AMD EPYC 9755).", "the guest's own crystal, relaxed in r²SCAN, in our DFT code (2 atoms): 26 s on 8 vCPUs (AMD EPYC).", "the guest's own crystal, relaxed in r²SCAN+rVV10, in our DFT code (2 atoms): 35 s on 8 vCPUs (AMD EPYC).", "the guest's own crystal, relaxed in PBEsol, in our DFT code (2 atoms): 16 s on 8 vCPUs (AMD EPYC)."]}